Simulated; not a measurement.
{"formula": "KTl2GaI4", "space_group": "P2/m", "property": "Bader charges", "method": {"name": "r²SCAN+rVV10, with Bader's analysis of the density", "program": "our DFT code", "known_error": "In our tests on over 100 crystals, our DFT code's and VASP's mean charges of an element differed by 0.01 e in the median, and by about 0.3 e at most, in perchlorates, where our DFT code's match a calculation with all the electrons."}, "notes": ["A Bader charge is not an oxidation state: in a salt it's usually smaller, and in an alloy it also counts how the atoms share the space.", "Our own script averages the atoms' charges, and gives any maximum of the density on a bond between two like atoms of a non-metal or metalloid to those atoms.", "The values leave out spin–orbit coupling.", "The remaining notes are on the crystal's structure and ground state.", "Without spin–orbit coupling, the gap in r²SCAN+rVV10 of a halide of Tl or Pb is typically about 10% too narrow.", "With spin–orbit coupling a gap in r²SCAN+rVV10 is usually too narrow, so it needn't be nearer the real one than the gap without."], "values": {"mean_charges_e": {"K": 0.81, "Tl": 0.59, "Ga": 0.58, "I": -0.64}, "mean_basin_volumes_Å3": {"K": 21.8, "Tl": 33.9, "Ga": 26.2, "I": 51.9}}, "structure": {"cell": {"a": 8.396, "b": 4.831, "c": 8.44, "beta": 109.22}, "sites": [["K", "1a", 0, 0, 0], ["Tl", "1f", 0, 0.5, 0.5], ["Tl", "1g", 0.5, 0, 0.5], ["Ga", "1e", 0.5, 0.5, 0], ["I", "2m", 0.262, 0, 0.7638], ["I", "2n", 0.2551, 0.5, 0.2415]], "relaxed_in": "r²SCAN+rVV10", "starting_structure": "a calculated one from the Alexandria database"}, "ground_state": {"method": "r²SCAN+rVV10", "program": "our DFT code", "energy_above_hull_meV_per_atom": 66, "magnetic_order": "none"}, "run_times": {"this_property": ["Our DFT code, r²SCAN+rVV10 single point with Bader charges (8 atoms, 120 k-points): 45 s on 4 vCPUs (Intel Xeon)."]}}